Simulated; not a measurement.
{"formula": "Y3Ni6Ge2", "space_group": "Im-3m", "property": "optical response and colour of a metal", "method": {"name": "r²SCAN", "program": "dft", "known_error": "In our tests on 21 metals, its reflectance near 633 nm missed the measured one by 4 percentage points in the median, but by 19 to 28 in copper, TiN and AuAl₂, and in an earlier test by 38 in VN."}, "notes": ["The spectrum is that of independent particles, without local fields or spin–orbit coupling. The free electrons' damping isn't calculated, but taken as 0.1 eV. The transitions between bands are smeared by 0.1 eV, and their lifetimes, which would smooth peaks and dips, are left out.", "A reflectance is a flat surface's at normal incidence, and the colour is that of its mirror reflection in daylight. They and ε are means over polarisations. The film is free-standing and has that mean ε, and the sunlight is AM1.5G. The sphere is far smaller than the wavelength, and a value for a range is a mean over photon energy.", "The lowest plasmon is taken as the first energy at which ε₁ rises through zero with an ε₂ under 2, or under 5 if that zero is sharp. The strongest peak of energy loss can lie far higher. Over 8 eV ε₁ often grazes zero, so the plasmon can be many eV wide, and another zero could have counted. Its energy hasn't been tested against measurement."], "values": {"unscreened_plasma_energy_of_free_electrons_eV": 1.49, "lowest_plasmon_eV": 15.03, "interband_onset_eV": null, "reflectance_percent": {"450 nm": 46, "550 nm": 65, "633 nm": 66, "650 nm": 66}, "permittivity_at_633_nm": {"ε1": -9.7, "ε2": 26}, "interband_ε2": {"0.5 eV": 93, "0.75 eV": 50, "1 eV": 23, "1.25 eV": 22, "1.5 eV": 46, "2 eV": 26, "3 eV": 11, "5 eV": 6.5}, "plasmonic_quality_−ε1/ε2_at_633_nm": 0.37, "colour_CIELAB": {"L*": 84, "a*": -2, "b*": 16, "C*": 16}, "sunlight_absorbed_by_an_opaque_piece_percent": 40, "daylight_through_a_10_nm_film_percent": 25, "absorption_of_a_small_sphere_in_water_um2_per_um3": {"400 to 700 nm": 18, "700 to 1350 nm": 3.4}, "mean_interband_ε2_from_800_to_2500_nm": 41}, "structure": {"cell": {"a": 8.81}, "sites": [["Y", "12e", 0.2882, 0, 0], ["Ni", "24h", 0, 0.3338, 0.3338], ["Ge", "8c", 0.25, 0.25, 0.25]], "relaxed_in": "r²SCAN", "starting_structure": "a calculated one from the Alexandria database"}, "ground_state": {"method": "r²SCAN", "program": "dft", "energy_above_hull_meV_per_atom": 36, "magnetic_order": "none"}, "notes_on_the_results": {"notes": ["The mean ε₁ first rises through zero at 0.96 eV, but with an ε₂ of 25 that is too damped to count as a plasmon. The lowest zero that is sharp, or has little loss, is the plasmon at 15.03 eV.", "Up to 8 eV, the mean ε₂ of the transitions between bands has local peaks of 54 at 1.6 eV and 6.5 at 7.0 eV. It is already over 1 at 0.3 eV, the lowest energy that is looked at, so no onset is given. A clear window, in which it stays under 1 just above the plasmon, is looked for only where the plasmon lies under 5 eV.", "Between 0.5 and 5 eV, a small sphere of it in water absorbs with its most prominent peak at 4.48 eV, where its cross-section for each volume is 71 μm² per μm³ and ε is −1.6 + 6.2i. The sphere's plasmon needs ε₁ near −3.5 and a small ε₂."]}, "run_times": {"this_property": ["r²SCAN single point with independent-particle optics (22 atoms, 6×6×6 k-mesh, 363 bands, k·p interpolation between the k-points): 4.6 min on 4 vCPUs (Intel Xeon)."]}}